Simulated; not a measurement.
{"formula": "Tl2RuW3O12", "space_group": "C2/m", "property": "relaxed structure and formation energy", "method": {"name": "r²SCAN", "program": "our DFT code", "known_error": "On oxides and halides in our tests, it missed measured formation enthalpies by 0.07 eV per atom and volumes by 1% on average. Its competing phases and elements may have used any of our builds. Put on one zero, their energies agreed within 0.13 meV per atom in nine of ten, but about one magnetic run in fifty ended in another state."}, "notes": ["A learned potential took the relaxation's first steps, and DFT finished it. No distortion of lower symmetry was looked for, except any that an order of spins or orbitals brings, so the crystal may be unstable against one.", "The values with spin–orbit coupling rest on a further run, with no atom moved and the spins started along c. All the others leave it out. In our tests on six compounds, our DFT code and VASP differed by 0.01 eV per atom on average in the coupling's effect on the formation energy.", "The hull is built from a list of measured and predicted phases of these elements, in the same method. Most of those were relaxed by a learned potential and then loosely by DFT, which in a few left the potential's cell as it was.", "In our tests the cohesive energies of 22 transition metals missed by 0.4 eV per atom on average, and a compound carries its elements' errors in proportion.", "Without spin–orbit coupling, which lowers free atoms of Tl, Pb, Bi and Po, the cohesive energy is too high.", "A label such as W1 counts that element's sites, in the structure's order.", "The formation energy is relative to hcp Tl, hcp Ru, bcc W and O₂ molecules.", "Our list of phases has no other structure of this formula, so none was compared.", "Its gap is called direct or indirect in the zone of the magnetic cell, which is twice as large as the crystal's primitive cell and folds its bands.", "The magnetic orders were compared without spin–orbit coupling, which is strong on Ru, and can change which is lowest.", "r²SCAN can choose the wrong magnetic order, or give one to a crystal that really has none."], "caution": "Some of these results are doubtful; see the notes after them.", "values": {"formation_energy_eV_per_atom": -1.884, "energy_above_hull_meV_per_atom": 54, "cohesive_energy_eV_per_atom": 5.69, "band_gap_eV": 0.27, "gap_is_direct": false, "least_direct_gap_eV": 0.39, "density_g_per_cm3": 7.71, "volume_Å3_per_atom": 14.99, "magnetic_order": "antiferromagnetic", "kind_of_order_is_decided_in_this_method": true, "net_moment_μB_per_formula_unit": 0.0, "formation_energy_with_spin_orbit_eV_per_atom": -1.854, "band_gap_with_spin_orbit_eV": 0.22, "dimensions_of_bonding": 3, "is_polar": false, "nearest_neighbours_Å": {"W–O": 1.87, "Ru–O": 1.95, "Tl–O": 2.88}, "neighbours": {"Tl": "8 O at 2.88 to 3.45 Å [3 more O at 3.57 to 3.66 Å]", "Ru": "6 O (4 at 1.95 and 2 at 1.98 Å) [RuO₆ octahedron]", "W1 and W2": "6 O at 1.87 to 1.93 Å [WO₆ octahedron]", "O1 and O4": "1 W at 1.87 to 1.88 Å, 1 Ru at 1.95 to 1.98 Å (W–O–Ru 141 to 142°) and 1 Tl at 2.88 to 3.03 Å", "O2": "2 W at 1.92 Å (142° apart) and 1 Tl at 3.29 Å", "O3": "2 W at 1.92 and 1.93 Å (142° apart) and 2 Tl at 3.21 and 3.45 Å"}, "shortest_distances_of_other_pairs_Å": {"Ru–W": 3.62, "W–W": 3.63, "Tl–W": 3.81}, "lowest_mixture_of_other_formulas": [{"formula": "Tl2W4O13", "space_group": "P1", "share_of_atoms": 0.528, "formation_energy_eV_per_atom": -2.138, "structure_is_by_analogy": true}, {"formula": "Tl2W2O7", "space_group": "P2_1/c", "share_of_atoms": 0.306, "formation_energy_eV_per_atom": -1.999, "structure_is_by_analogy": true}, {"formula": "RuO2", "space_group": "P4_2/mnm", "share_of_atoms": 0.167, "formation_energy_eV_per_atom": -1.193, "structure_is_from": "the Materials Project"}], "energy_above_that_mixture_meV_per_atom": 54}, "structure": {"cell": {"a": 12.51, "b": 7.258, "c": 7.243, "beta": 124.84}, "sites": [["Tl", "4i", 0.3416, 0, 0.6331], ["Ru", "2a", 0, 0, 0], ["W", "2c", 0, 0, 0.5], ["W", "4e", 0.25, 0.25, 0], ["O", "4i", 0.0628, 0, 0.32], ["O", "4i", 0.3111, 0, 0.0559], ["O", "8j", 0.1281, 0.1836, 0.6898], ["O", "8j", 0.1284, 0.1877, 0.0632]], "relaxed_in": "r²SCAN", "before_relaxation": {"source": "a calculated one from the Alexandria database", "space_group": "R-3m", "cell": {"a": 7.397, "c": 17.886}, "sites": [["Tl", "6c", 0, 0, 0.3504], ["Ru", "3a", 0, 0, 0], ["W", "9d", 0.5, 0, 0.5], ["O", "18h", 0.123, 0.877, 0.1889], ["O", "18h", 0.1272, 0.8728, 0.9364]]}}, "notes_on_the_results": {"notes": ["The crystal's relaxation began in space group R-3m with 18 atoms in the primitive cell, and didn't keep that symmetry.", "Through its 8 O, Tl shares faces with 3 W, edges with 2 Tl, and corners with 3 Ru and 4 W. Through its 6 O, Ru shares corners with 6 Tl and 6 W. Through its 6 O, W1 shares faces with 2 Tl, and corners with 4 Tl, 2 Ru and 4 W (W–O–W 142°). Through its 6 O, W2 shares faces with 2 Tl, and corners with 2 Tl, 2 Ru and 4 W (W–O–W 142°).", "The starting structure's symmetry leaves electrons in a partly filled degenerate level, so strains that split it were tried too, and led to this state.", "Spin–orbit coupling changes the gap by at most a third, and on average narrows the direct gaps by under a third of the least one, so the bands are taken not to be inverted by it. Its band edges weren't searched for again with spin–orbit coupling, so its gap with that may be too wide.", "Without a U, the gap in r²SCAN of a compound with moments on an open d shell can be several times too narrow."]}, "run_times": {"relaxation_and_ground_state": ["The learned potential PET-MAD, first guess at the structure, which DFT may not use (18 atoms): 15 s on 4 vCPUs (Intel Xeon).", "Our DFT code, r²SCAN single point, 4 runs (18 atoms): from 15 s (4×4×4 k-mesh, light settings) to 32 s (50 k-points, spin-polarised, light settings) on 4 vCPUs (Intel Xeon), summing to 1.7 min.", "Our DFT code, r²SCAN single point, 9 runs (spin-polarised): from 10 s (18 atoms, 72 k-points, light settings) to 49 s (36 atoms, 75 k-points) on 16 vCPUs, summing to 4.0 min.", "Our DFT code, r²SCAN relaxation, 2 runs (18 atoms, spin-polarised): 71 s (7×7×7 k-mesh, 2 steps) and 3.0 min (5×5×5 k-mesh, 10 steps) on 16 vCPUs (Intel Xeon).", "Our DFT code, r²SCAN single point, 2 runs (18 atoms, spin-polarised, light settings): 25 s (50 k-points) and 31 s (4×4×4 k-mesh) on 4 vCPUs (Intel Xeon).", "Our DFT code, r²SCAN single point, 2 runs (spin-polarised, light settings): 15 s (72 atoms, 16 k-points) and 19 s (36 atoms, 32 k-points) on 16 vCPUs.", "Our DFT code, r²SCAN relaxation, 4 runs (spin-polarised): from 18 s (18 atoms, 5×5×5 k-mesh, 2 steps) to 73 s (36 atoms, 36 k-points, 7 steps) on 16 vCPUs, summing to 3.0 min.", "Our DFT code, r²SCAN single point with band energies, 4 runs (36 atoms, spin-polarised): from 22 s (75 k-points, bands at 31 k-points) to 1.7 min (75 k-points, bands at 91 k-points) on 16 vCPUs, summing to 3.3 min.", "Our DFT code, r²SCAN+SOC single point with band energies (36 atoms, 24 k-points, bands at 13 k-points): 90 s on 16 vCPUs (Intel Xeon).", "Together these used 4.6 vCPU-hours."]}}